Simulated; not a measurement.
{"formula": "Na2Er2B2TeO10", "space_group": "P2_1/c", "property": "refractive index and optical absorption", "method": {"name": "r²SCAN by independent particles, moved to HSE06's gap, without excitons, local fields, phonons or spin–orbit coupling", "program": "our DFT code"}, "notes": ["If p, d or f levels of Te form a band edge, spin–orbit coupling mixes them, which can brighten a weak or forbidden transition, though not one that parity forbids, and can shrink the spread between polarisations. The 4f electrons of Er are held in the core, so every transition from or to them is missing, and the real crystal can absorb light below these onsets.", "The remaining notes are on the crystal's structure and ground state.", "Er is calculated as trivalent, with its 4f electrons held in the core, so their moment and levels are left out. Its PAW file is pslibrary's, regenerated with an added f projector that was set by agreement with VASP.", "The gap in r²SCAN is usually too narrow, but the 4f levels that are left out, above all Pr's and Tb's, can really lie inside a wide gap, and make the real one narrower still.", "The ground state's values with spin–orbit coupling are our DFT code's without it, plus the changes that VASP finds in r²SCAN, since our DFT code can't add it with our PAW files that hold 4f electrons in the core."], "values": {"refractive_index_at_long_wavelengths": 1.75, "electronic_permittivity": 3.07, "refractive_index_at_589_nm": 1.77, "refractive_index_at_589_nm_by_polarisation": {"at 7° from c": 1.76, "along b": 1.77, "nearly perpendicular to the bc plane": 1.78}, "birefringence_at_long_wavelengths": 0.018, "birefringence_at_589_nm": 0.019, "abbe_number": 52, "onset_of_direct_absorption_at_1_per_μm_eV": 5.53, "onset_above_band_gap_eV": 0.48, "onset_of_direct_absorption_at_10_per_μm_eV": 5.94, "direct_absorption_at_589_nm_per_μm": 0, "efficiency_of_an_ideal_solar_cell_0.5_μm_thick_by_direct_absorption_percent": 0.0}, "structure": {"cell": {"a": 6.267, "b": 9.862, "c": 6.685, "beta": 103.7}, "sites": [["Na", "4e", 0.414, 0.1106, 0.8308], ["Er", "4e", 0.1263, 0.6667, 0.0225], ["B", "4e", 0.3372, 0.0998, 0.372], ["Te", "2a", 0, 0, 0], ["O", "4e", 0.006, 0.1508, 0.8219], ["O", "4e", 0.1609, 0.6167, 0.3628], ["O", "4e", 0.1975, 0.0609, 0.4905], ["O", "4e", 0.2915, 0.0615, 0.1622], ["O", "4e", 0.4794, 0.6726, 0.0542]], "relaxed_in": "r²SCAN", "starting_structure": "a measured one from the Crystallography Open Database"}, "ground_state": {"method": "r²SCAN", "program": "our DFT code", "energy_above_hull_meV_per_atom": 0, "magnetic_order_without_4f_moments": "none"}, "notes_on_the_results": {"notes": ["Every transition is moved up by 1.15 eV, which makes the least direct gap 5.10 eV, as in HSE06. The band gap in HSE06 is 5.05 eV, and without phonons nothing is absorbed between the two.", "The transition across r²SCAN's least direct gap, at Γ, is weak: its Kane energy 2|p|²/m is 0.03 eV, as a mean over polarisations. The first transition at that point whose mean Kane energy is 1 eV or more lies 0.55 eV higher.", "Direct absorption that is under 1 per μm, but can still matter in a thick piece, begins at the least direct gap of 5.10 eV.", "Some polarisation reaches 1 per μm at 5.45 eV, and at 5.64 eV all of them do, a spread of 0.19 eV. The first polarisation lies at 48° from a and the last along b, 90° apart.", "Up to 12 eV, the mean ε₂, smoothed, has peaks of 1.3 at 6.3 eV, 4.3 at 9.5 eV and 4.7 at 10.9 eV.", "The onsets share the error of HSE06's gap. In our tests on crystals other than halides to which it gave 4 to 6 eV, HSE06 missed 14 measured band gaps by 0.4 eV on average, nearly always too narrow, and 28 edges of absorption by as much, either way."], "on_the_method": {"known_error": "We have no test with 4f electrons held in the core, and in our tests on 54 other crystals with direct gaps over 1.2 eV, it missed the refractive index measured below the gap by 3% on average."}}, "run_times": {"this_property": ["Our DFT code, HSE06 single point with band energies (34 atoms, 12 k-points, bands at 6 k-points): 3.1 min on 16 vCPUs (AMD EPYC).", "Our DFT code, r²SCAN single point with independent-particle optics, 2 runs (34 atoms, 48 k-points): 32 s (1 k-point for the optics, 75 empty bands) and 19 min (112 empty bands) on 4 vCPUs.", "Together these used 2.1 vCPU-hours."]}}